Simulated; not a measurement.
{"formula": "C22H42Cl4N4Pd", "space_group": "C2/m", "property": "orbital make-up of the electronic states", "method": {"name": "r²SCAN+rVV10, with Löwdin's projections of the states", "program": "our DFT code", "known_error": "In our tests on 61 crystals, our DFT code and VASP agreed within 0.05 eV on a centre and 1 point on a share nine times in ten, but another choice of orbitals often changes a share by 10 to 60% of itself, and typically moves a centre by 0.1 eV, or by 0.3 for an early metal's d and 0.7 for a metal's p."}, "notes": ["Our DFT code projects the states on free atoms' orbitals, made orthogonal by Löwdin's method, and our own script averages over energy, so counts and shares are approximate.", "A shell's centre is the mean energy of the middle 80% of its filled states, over all its element's atoms, and its marks are the means around their 10% and 90% points. Its count includes its share of the bonds, so a formally empty shell has one too.", "Energies are from the valence-band top, and states are counted down to −12 eV. A shell may have gaps between its marks, so its centre is a mean and needn't be a level. Weight in a distant band can pull a mark far out, and the centre too.", "The shares of the highest filled and the lowest empty state are means over any states that are degenerate with them. Those within 0.3 eV can differ, since a flatter band nearby can outweigh that state.", "The rest of the states lies in shells that aren't named, such as most elements' outer s, or in no orbital, as between the atoms. Most metals' empty p shells aren't projected on, so their neighbours' counts and shares take in part of that weight.", "The remaining notes are on the crystal's structure and ground state.", "In a crystal of molecules, the gap in r²SCAN+rVV10 was typically 35 to 45% narrower than by G₀W₀ in our tests."], "caution": "Some of these results are doubtful; see the notes after them.", "values": {"filled_shells": {"N 2p": {"electrons_per_atom": 2.9, "centre_eV": -6.39, "lower_mark_eV": -10.8, "upper_mark_eV": -2.4}, "H 1s": {"electrons_per_atom": 0.6, "centre_eV": -5.35, "lower_mark_eV": -8.6, "upper_mark_eV": -3.7}, "Pd 4d": {"electrons_per_atom": 8.8, "centre_eV": -1.32, "lower_mark_eV": -3.9, "upper_mark_eV": 0.0}, "C 2p": {"electrons_per_atom": 2.9, "centre_eV": -5.25, "lower_mark_eV": -8.3, "upper_mark_eV": -2.7}, "Cl 3p": {"electrons_per_atom": 5.5, "centre_eV": -1.85, "lower_mark_eV": -3.8, "upper_mark_eV": -0.3}}, "shares_within_0.3_eV_of_the_valence_band_top_percent": {"Pd 4d": 55, "Cl 3p": 42, "C 2p": 1, "the rest": 1}, "shares_within_0.3_eV_of_the_conduction_band_bottom_percent": {"Cl 3p": 46, "Pd 4d": 44, "C 2p": 2, "N 2p": 2, "the rest": 6}, "shares_of_the_highest_filled_state_percent": {"Pd 4d": 56, "Cl 3p": 42, "C 2p": 1, "the rest": 1}, "shares_of_the_lowest_empty_state_percent": {"Cl 3p": 45, "Pd 4d": 43, "C 2p": 4, "N 2p": 3, "the rest": 6}}, "structure": {"cell": {"a": 17.115, "b": 9.28, "c": 10.402, "beta": 126.04}, "sites": [["N", "4i", 0.212, 0, 0.7009], ["N", "4i", 0.3062, 0, 0.6257], ["H", "4i", 0.0767, 0, 0.4671], ["H", "4i", 0.1952, 0, 0.3718], ["H", "4i", 0.2319, 0, 0.0453], ["H", "4i", 0.366, 0, 0.8735], ["H", "4i", 0.4545, 0, 0.2104], ["H", "8j", 0.0112, 0.403, 0.1403], ["H", "8j", 0.0494, 0.3625, 0.4653], ["H", "8j", 0.0548, 0.1403, 0.6333], ["H", "8j", 0.0857, 0.1389, 0.829], ["H", "8j", 0.1084, 0.2689, 0.3963], ["H", "8j", 0.1595, 0.2317, 0.7878], ["H", "8j", 0.1773, 0.3599, 0.5824], ["H", "8j", 0.1956, 0.4038, -0.0037], ["Pd", "2a", 0, 0, 0], ["C", "4i", 0.1542, 0, 0.5371], ["C", "4i", 0.175, 0, 0.8001], ["C", "4i", 0.2129, 0, 0.4898], ["C", "4i", 0.2601, 0, 0.9745], ["C", "4i", 0.304, 0, 0.7517], ["C", "4i", 0.3932, 0, 0.6257], ["C", "4i", 0.4841, 0, 0.7957], ["C", "8j", 0.1115, 0.364, 0.4607], ["C", "8j", 0.1148, 0.1362, 0.7595], ["Cl", "8j", 0.1189, 0.1766, 0.1222]], "relaxed_in": "r²SCAN+rVV10", "starting_structure": "a measured one from the Crystallography Open Database"}, "ground_state": {"method": "r²SCAN+rVV10", "program": "our DFT code", "energy_above_hull_meV_per_atom": 129, "magnetic_order": "none"}, "notes_on_the_results": {"notes": ["What a shell has below the lowest energy that is counted, as in the 2s bands of N, O and F, is left out, so its count can be short. That limit may run through a band here, so the marks and centres of N 2p may depend on it."]}, "run_times": {"this_property": ["Our DFT code, r²SCAN+rVV10 single point with density of states (73 atoms, 4×4×4 k-mesh, 8×8×8 k-mesh for the density of states): 2.4 min on 16 vCPUs (AMD EPYC)."]}}